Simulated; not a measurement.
{"formula": "Co3Ga4", "space_group": "C2/m", "property": "Bader charges", "method": {"name": "r²SCAN, with Bader's analysis of the density", "program": "our DFT code", "known_error": "In our tests on over 100 crystals, our DFT code's and VASP's mean charges of an element differed by 0.01 e in the median, and by about 0.3 e at most, in perchlorates, where our DFT code's match a calculation with all the electrons."}, "notes": ["Sites are numbered by element in the order of the structure's list, and are given only where an element's atoms differ by 0.05 e or more.", "A Bader charge is not an oxidation state: in a salt it's usually smaller, and in an alloy it also counts how the atoms share the space.", "Our own script averages the atoms' charges, and gives any maximum of the density on a bond between two like atoms of a non-metal or metalloid to those atoms.", "Electrons between the atoms, as in an electride, count as an atom's unless the density has a maximum there.", "The remaining notes are on the crystal's structure and ground state.", "r²SCAN puts the magnetic metals Cr, Fe and Co too low in energy beside many of their compounds, so one that has been made can seem unstable, most of all where that element is among its competing phases.", "r²SCAN can give a metal moments that are too large, or that the real one lacks, and can choose the wrong order."], "structure": {"cell": {"a": 9.783, "b": 7.566, "c": 7.775, "beta": 106.39}, "sites": [["Co", "2a", 0, 0, 0], ["Co", "4i", 0.2287, 0, 0.6192], ["Co", "4i", 0.5077, 0, 0.3212], ["Co", "8j", 0.1429, 0.1971, 0.8568], ["Ga", "4i", 0.028, 0, 0.3398], ["Ga", "4i", 0.282, 0, 0.0865], ["Ga", "8j", 0.1058, 0.2933, 0.1559], ["Ga", "8j", 0.1488, 0.3122, 0.5642]], "relaxed_in": "r²SCAN", "starting_structure": "a guess, made by putting other elements into another crystal's structure, and relaxing or resizing it with learned potentials"}, "values": {"mean_charges_e": {"Co": -0.27, "Ga": 0.2}, "charges_of_unlike_sites_e": {"Co1": -0.12, "Co2": -0.28, "Co3": -0.33, "Co4": -0.26, "Ga1": 0.13, "Ga2": 0.22, "Ga3": 0.2, "Ga4": 0.22}, "mean_basin_volumes_Å3": {"Co": 12.3, "Ga": 13.8}}, "ground_state": {"method": "r²SCAN", "program": "our DFT code", "energy_above_hull_meV_per_atom": 34, "magnetic_order": "ferromagnetic"}, "run_times": {"this_property": ["Our DFT code, r²SCAN single point with Bader charges (21 atoms, 384 k-points, spin-polarised): 3.4 min on 16 vCPUs (AMD EPYC)."]}}